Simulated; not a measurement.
{"formula": "LiCuO", "space_group": "I4/mmm", "property": "self-trapping of a carrier as a small polaron", "of": {"carrier": "hole"}, "method": {"name": "r²SCAN supercell at one k-point, searched from several distortions in PBEsol, with the carrier's self-interaction avoided by taking its energy from an orbital of the distorted, neutral cell and its forces from a run with a twentieth of it", "program": "VASP 6.6.1, with our DFT code for the permittivities", "known_error": "In 34 cases in oxides and halides, of which only three were free holes, it agreed with measurement on whether a carrier traps itself."}, "notes": ["A starting distortion around a single atom was calculated for Cu and O, and for no other element.", "The remaining notes are on the crystal's structure and ground state.", "r²SCAN puts Cu's and Ag's filled d levels too high, so such a compound's gap is typically 0.8 to 1.5 eV too narrow, and can close."], "structure": {"cell": {"a": 8.394, "c": 3.824}, "sites": [["Li", "8i", 0.3518, 0, 0], ["Cu", "8h", 0.3412, 0.3412, 0], ["O", "8j", 0.1904, 0.5, 0]], "relaxed_in": "r²SCAN", "starting_structure": "a measured one from the Crystallography Open Database"}, "values": {"trapping_energy_eV": 0.0}, "ground_state": {"method": "r²SCAN", "program": "our DFT code", "energy_above_hull_meV_per_atom": 0, "magnetic_order": "none"}, "notes_on_the_results": {"notes": ["The supercell has 96 atoms, and its images lie 11.4 Å apart. In that cell, at one mean-value k-point, away from Γ, VASP relaxed four starting distortions with PBEsol, in which none bound the hole, and then the likeliest of them with r²SCAN. In r²SCAN, at that k-point, the undistorted cell's highest filled orbital is 84% on Cu and 16% on O, counting only what lies within spheres about the atoms.", "No self-trapped hole was found. From the likeliest starting structure it spread too far to count as localised in both functionals, even when the forces that it exerts on the atoms were artificially increased. So the trapping energy is given as 0. A large polaron, wider than the cell, isn't ruled out."]}, "run_times": {"this_property": ["Our DFT code, r²SCAN single point (12 atoms, 81 k-points): 9 s on 4 vCPUs (AMD EPYC).", "Our DFT code, r²SCAN DFPT Γ-point phonons, permittivity and Born charges with their ground state (12 atoms, 160 k-points, further k-points of its own for the field's response): 24 s on 16 vCPUs (AMD EPYC)."]}}